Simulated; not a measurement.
{"formula": "Ca2ScS3", "space_group": "P-3m1", "property": "electric field gradients and quadrupole couplings", "method": {"name": "r²SCAN", "program": "dft", "known_error": "In our tests on 74 crystals, 83 quadrupole couplings of various elements lay typically 10% from the measured ones, and within 25% four times in five, though small ones can be far off."}, "notes": ["The gradients are for atoms at rest. Vzz is the tensor's principal value of largest size. A coupling is the size of eQVzz/h, for the isotope's tabulated quadrupole moment Q (Stone, IAEA, INDC(NDS)-0833, 2021). A site's number counts its element's sites in the structure's order."], "caution": "Some of these results are doubtful; see the notes after them.", "structure": {"cell": {"a": 3.874, "c": 9.654}, "sites": [["Ca", "2d", "1/3", "2/3", 0.3273], ["Sc", "1a", 0, 0, 0], ["S", "1b", 0, 0, 0.5], ["S", "2d", "1/3", "2/3", 0.8493]], "relaxed_in": "r²SCAN", "starting_structure": "a calculated one from the Open Quantum Materials Database"}, "values": {"sites": {"Ca": {"Vzz_1e21_V_per_m2": -0.4, "asymmetry": 0.0, "isotope": "43Ca", "quadrupole_coupling_size_MHz": 0.394, "highest_NQR_line_MHz": 0.085}, "Sc": {"Vzz_1e21_V_per_m2": -0.01}, "S1": {"Vzz_1e21_V_per_m2": 1.35, "asymmetry": 0.0, "isotope": "33S", "quadrupole_coupling_size_MHz": 2.27, "highest_NQR_line_MHz": 1.13}, "S2": {"Vzz_1e21_V_per_m2": -0.84, "asymmetry": 0.0, "isotope": "33S", "quadrupole_coupling_size_MHz": 1.4, "highest_NQR_line_MHz": 0.701}}}, "ground_state": {"method": "r²SCAN", "program": "dft", "energy_above_hull_meV_per_atom": 42, "magnetic_order": "none"}, "notes_on_the_results": {"notes": ["At Ca, S1 and S2, a coarser mesh of k-points may change the gradient by up to a quarter, or by 0.04 × 10²¹ V/m² where it is small.", "At Sc the asymmetry comes out as 0.00, with Vzz along c, and 45Sc's coupling and highest NQR line as 0.069 and 0.015 MHz. Only Vzz is given as a value, and it shows only that the gradient is near zero, since in a metal so small a one may be mostly the k-mesh's noise."]}, "run_times": {"this_property": ["r²SCAN single point with electric field gradients (6 atoms, 3,087 k-points): 8 s on 16 vCPUs (AMD EPYC).", "r²SCAN single point with electric field gradients (6 atoms, 2,023 k-points): 22 s on 4 vCPUs (AMD EPYC).", "Together these used 3.6 vCPU-minutes."]}}